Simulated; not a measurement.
{"formula": "CrRh2Zn", "space_group": "Fm-3m", "property": "plasma frequency and Fermi velocity", "method": {"name": "r²SCAN", "program": "The DFT code and BoltzTraP2 26.3.1", "known_error": "In our tests on 28 metals, its plasma frequencies missed the measured ones by 13% in the median and were mostly too high, most of all in the magnets Fe and FeSn, at 1.7 and 2.6 times the measured."}, "notes": ["BoltzTraP2 interpolated the bands from 4641 irreducible k-points. The sums over the Fermi surface are at 300 K, without spin–orbit coupling, averaged over magnetic domains. The plasma frequency is Drude's, unscreened. All electrons are taken to have one mean free path λ, which isn't calculated. Correlations that make electrons heavier are left out.", "These are the figures of the magnetic order that is given, and can change much with that order.", "The remaining notes are on the crystal's structure and ground state.", "r²SCAN can give a metal moments that are too large, or that the real one lacks, and can choose the wrong order."], "values": {"plasma_frequency_eV": 2.31, "rms_fermi_velocity_1e5_m_per_s": 2.71, "resistivity_times_mean_free_path_1e-16_ohm_m2": 33.9}, "structure": {"cell": {"a": 5.983}, "sites": [["Cr", "4a", 0, 0, 0], ["Rh", "8c", 0.25, 0.25, 0.25], ["Zn", "4b", 0.5, 0.5, 0.5]], "relaxed_in": "r²SCAN", "starting_structure": "a calculated one from the Alexandria database"}, "ground_state": {"method": "r²SCAN", "program": "dft", "energy_above_hull_meV_per_atom": 0, "magnetic_order": "antiferromagnetic"}, "notes_on_the_results": {"notes": ["On their own k-mesh, these sums have 0.37 states per eV and atom at the Fermi level."]}, "run_times": {"this_property": ["r²SCAN single point with band energies, 27 runs (16 atoms, 1,024 k-points, spin-polarised): from 34 s (bands at 46 k-points) to 1.8 min (bands at 386 k-points) on 16 vCPUs (AMD EPYC), summing to 36 min.", "BoltzTraP2, band interpolation and Boltzmann transport, 5 runs (16 atoms, 26 bands): from 8 s (278 irreducible k-points) to 35 s (1,590 irreducible k-points) on 4 vCPUs (AMD EPYC), summing to 80 s.", "BoltzTraP2, band interpolation and Boltzmann transport (16 atoms, 26 bands, 4,641 irreducible k-points): 1.9 min on 32 vCPUs (AMD EPYC).", "Together these used 11 vCPU-hours."]}}